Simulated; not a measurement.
{"material": "amorphous Si₇₂Y₂₁Al₇ oxynitride with 72% N", "nominal_atomic_percent": {"Al": 2.96, "N": 41.59, "O": 16.17, "Si": 30.41, "Y": 8.87}, "how_its_cells_were_made": "The learned potential PET-MAD-S 1.6 cooled 6 melts of about 101 atoms (starting temperature 3700 to 4200 K) at 81 to 92 K/ps, with its pressure corrected to DFT's, to 45% of their starting temperature, and then to 300 K in a few ps. VASP, in r²SCAN+rVV10 without spin, then relaxed each glass's atoms and volume at 0 K. Springs kept the hot anions from pairing. So fast a quench leaves more disorder than a real glass has, and the composition may really crystallise or unmix.", "cell": "Number 6 of 6. One cell's values scatter about the glass's.", "atoms_in_the_cell": {"Al": 3, "N": 42, "O": 17, "Si": 31, "Y": 9}, "structure": {"method": "A learned potential's quench, last relaxed in r²SCAN+rVV10 by our DFT code.", "cubic_cell_side_angstrom": 10.685, "positions_angstrom": {"Al": [[4.67, 0.15, 7.72], [5.48, 6.42, 2.26], [4.5, 7.86, 9.2]], "N": [[6.48, 10.55, 2.44], [6.25, 3.69, 9.55], [9.61, 3.03, 6.64], [6.46, 0.79, 10.54], [6.54, 7.77, 2.82], [8.59, 5.63, 6.98], [5.38, 4.83, 3.32], [6.1, 2.65, 1.47], [3.92, 10.34, 4.28], [2.28, 9.02, 6.34], [10.2, 7.84, 0.37], [3.14, 1.05, 6.35], [0.63, 1.91, 8.9], [3.8, 7.09, 1.91], [0.96, 7.38, 8.34], [9.97, 4.53, 9.19], [8.0, 3.87, 3.34], [0.48, 0.9, 6.28], [9.39, 8.39, 3.06], [0.39, 9.99, 8.15], [8.89, 8.4, 8.82], [0.71, 0.94, 1.54], [8.07, 1.34, 4.92], [10.46, 5.46, 4.69], [10.37, 2.55, 4.0], [2.69, 9.95, 1.44], [1.57, 3.56, 5.95], [4.9, 4.42, 7.12], [9.81, 8.07, 6.26], [8.18, 6.35, 4.47], [9.57, 5.75, 1.92], [5.85, 6.47, 9.11], [5.05, 1.83, 8.4], [8.57, 1.35, 2.13], [1.51, 3.91, 0.04], [6.53, 5.41, 1.01], [5.42, 9.38, 8.82], [1.25, 9.76, 3.85], [2.52, 5.07, 3.76], [3.89, 5.08, 10.41], [3.61, 6.97, 7.88], [7.5, 8.96, 0.31]], "O": [[3.82, 2.3, 10.49], [3.11, 8.19, 10.29], [4.22, 2.66, 4.38], [9.87, 2.65, 0.39], [5.19, 9.01, 0.76], [7.62, 8.99, 4.95], [2.24, 1.49, 3.44], [7.04, 2.96, 6.86], [1.81, 6.27, 6.09], [6.03, 10.38, 6.67], [3.29, 3.49, 1.98], [3.01, 7.69, 4.27], [1.21, 7.05, 2.26], [8.73, 0.83, 7.64], [5.94, 6.76, 6.4], [2.9, 0.02, 8.47], [9.64, 10.59, 10.59]], "Si": [[9.82, 1.12, 1.03], [6.59, 4.08, 2.2], [9.16, 5.24, 3.48], [3.89, 3.99, 3.44], [1.92, 10.56, 7.04], [1.41, 5.04, 5.16], [0.18, 3.22, 9.89], [0.28, 2.52, 5.61], [7.94, 7.88, 3.77], [10.35, 8.4, 7.89], [3.35, 1.22, 4.66], [8.28, 1.94, 6.48], [9.46, 4.4, 7.62], [9.12, 9.0, 10.39], [5.5, 2.19, 10.16], [10.4, 0.87, 7.85], [5.58, 5.16, 10.21], [3.59, 8.61, 1.14], [9.43, 6.49, 5.74], [6.59, 9.06, 1.78], [5.0, 6.06, 7.57], [5.81, 3.25, 7.94], [6.22, 9.84, 10.18], [2.17, 7.45, 7.13], [6.92, 1.17, 1.53], [10.26, 7.36, 2.02], [3.18, 3.72, 0.33], [2.66, 9.23, 4.66], [8.75, 2.25, 3.62], [2.6, 6.71, 3.06], [1.75, 0.07, 2.59]], "Y": [[7.17, 8.52, 7.2], [9.95, 9.87, 4.77], [6.65, 4.89, 5.45], [1.72, 6.37, 10.15], [1.02, 3.12, 2.29], [2.84, 2.74, 7.76], [8.56, 6.12, 10.42], [6.14, 10.61, 4.59], [1.54, 10.5, 10.19]]}}, "density": {"method": "The volume that VASP's r²SCAN+rVV10 gave after the learned potential's quench.", "known_error": "It was 4% from the measured density (root mean square) in 45 oxide glasses and dense films.", "g_per_cm3": 3.56}, "thermal_conductivity": {"method": "Calculated by the harmonic theory of Allen and Feldman, in r²SCAN+rVV10 without spin, by our plane-wave PAW DFT code. That relaxed the cell's atoms again at its volume, to 0.003 eV/Å, and found its force constants by perturbation theory, at 500 eV and Γ. They were interpolated to 4×4×4 wavevectors, with the long-ranged forces of the Born charges. A mode's diffusivity sums its couplings to the others by the heat flux, and we gave that sum's delta function a Gaussian's standard deviation of 1.6 meV, which is four spacings of the lower half of the modes. The modes have Bose–Einstein statistics, and the structure is frozen at every temperature. Anharmonicity, the long free paths of sound waves, any electrons' heat and a film's interfaces are left out.", "known_error": "It usually reads low, and it failed its check on films. For about 55 bulk oxide glasses at room temperature, it gave a median 0.8 of the measured value, and 0.65 to 1.1 for eight in ten. About a quarter of those were measured as diffusivities, which we multiplied by our own heat capacities. For 19 oxide and nitride films the median was 0.8 too, but that range was 0.5 to 1.6, and it predicted the changes between one laboratory's films no better than assuming none. In–Zn and In–Ga–Zn oxides read 0.45 to 0.75, and no oxide of Hf or Zr could be checked. Other temperatures are nearly unchecked, and the cold values can be much lower still, as Si₃N₄'s was at 100 K.", "at_300_k_w_per_m_k": 1.06, "along_x_y_and_z_at_300_k_w_per_m_k": [0.993, 1.12, 1.06], "by_temperature_w_per_m_k": {"100 K": 0.433, "150 K": 0.663, "200 K": 0.835, "250 K": 0.962, "300 K": 1.06, "400 K": 1.18, "500 K": 1.26, "600 K": 1.31}}, "dielectric_response": {"method": "Perturbation theory in r²SCAN+rVV10 by our DFT code, on a shifted 2×2×2 mesh, with the ions' part from the harmonic modes at Γ. One soft mode can dominate that part in a cell.", "known_error": "These weren't themselves checked against measurements. In 356 oxide cells both constants were a median 2% above those of a method in VASP, whose static constant erred by about 25% against measured oxides. That one was 1.6 to 1.8 times too high for five of nine films with much La or Zr, and only 0.4 to 0.6 of the four highest measured constants, those of Nb₂O₅, SrTa₂O₆, LaLuO₃ and a bismuth borate.", "electronic_dielectric_constant": 4.04, "static_dielectric_constant": 12.3, "mean_born_charges_e": {"Al": 2.81, "N": -2.49, "O": -2.15, "Si": 3.19, "Y": 3.74}}, "run_times": ["r²SCAN+rVV10 relaxation, perturbation theory with a field and Allen–Feldman sums in our DFT code (102 atoms): 384 s on 16 vCPUs (AMD EPYC)."]}